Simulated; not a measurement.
{"formula": "MnB4", "space_group": "Pnnm", "property": "Bader charges", "method": {"name": "r²SCAN, with Bader's analysis of the density", "program": "our DFT code", "known_error": "In our tests on over 100 crystals, our DFT code's and VASP's mean charges of an element differed by 0.01 e in the median, and by about 0.3 e at most, in perchlorates, where our DFT code's match a calculation with all the electrons."}, "notes": ["Sites are numbered by element in the order of the structure's list, and are given only where an element's atoms differ by 0.05 e or more.", "A Bader charge is not an oxidation state: in a salt it's usually smaller, and in an alloy it also counts how the atoms share the space.", "Our own script averages the atoms' charges, and gives any maximum of the density on a bond between two like atoms of a non-metal or metalloid to those atoms.", "Electrons between the atoms, as in an electride, count as an atom's unless the density has a maximum there.", "The remaining notes are on the crystal's structure and ground state.", "r²SCAN can give a metal moments that are too large, or that the real one lacks, and can choose the wrong order."], "values": {"mean_charges_e": {"Mn": 0.74, "B": -0.19}, "charges_of_unlike_sites_e": {"B1": -0.1, "B2": -0.27}, "mean_basin_volumes_Å3": {"Mn": 7.9, "B": 7.0}}, "structure": {"cell": {"a": 4.594, "b": 5.336, "c": 2.938}, "sites": [["Mn", "2a", 0, 0, 0], ["B", "4g", 0.1666, 0.3691, 0], ["B", "4g", 0.2345, 0.6835, 0]], "relaxed_in": "r²SCAN", "starting_structure": "a calculated one from the Materials Project"}, "ground_state": {"method": "r²SCAN", "program": "our DFT code", "energy_above_hull_meV_per_atom": 0, "magnetic_order": "antiferromagnetic"}, "notes_on_the_results": {"notes": ["The remaining notes are on the crystal's structure and ground state.", "The crystal's relaxation began in space group P2_1/c with 20 atoms in the primitive cell, and ended within 0.03 Å of the higher symmetry of space group Pnnm."]}, "run_times": {"this_property": ["Our DFT code, r²SCAN single point with Bader charges (20 atoms, 600 k-points, spin-polarised): 39 s on 16 vCPUs (AMD EPYC)."]}}